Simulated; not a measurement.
{"film": "Ru", "face": "Ru(0001)", "precursor": "Ru3(CO)12", "co_reactants": ["O3", "H2"], "about": "A calculated cycle of thermal atomic layer deposition (ALD), in growth on one face of the film itself, so it says nothing of nucleation on another material. Its values are calculated, and use a measurement only where they say so. The precursor and the process may never have been tried, and volatility wasn't calculated. * marks an adsorbed species, (g) a gas and (s) a solid. Formulas show which atoms are joined, and no multiple bonds.", "caveat": "In rev-vdW-DF2's tests of this slab with Cl, CO and an adatom, a finer k-mesh than the energies' moved an energy of adsorption by up to 0.01 eV (0.5%), a wider cell (where the site was the same) by 0.01 eV (0.6%), and more held layers by 0.07 eV (3.3%), where the percentages are of those energies' mean size.", "series": ["Thermal ALD on Ru(0001) with O3 and then H2, in which the metal's precursor changes", "Thermal ALD on Ru(0001) from Ru3(CO)12, in which the co-reactant changes", "Thermal ALD from Ru3(CO)12 and O3 and then H2, in which the film or its face changes"], "conditions": "Ru3(CO)12 at 10 Pa for 2 s, then O3 at 100 Pa for 10 s, then H2 at 100 Pa for 10 s, each followed by 5 s in vacuum. Single Ru(CO)4 units are in equilibrium with larger molecules, which are taken to land as such units with no barrier.", "method": {"slab": "The slab was cut from the crystal at rev-vdW-DF2's lattice (a = 2.711, c = 4.276 Å), and is 6.4 Å thick, with its lowest 50% of atoms held.", "dft": "Plane-wave PAW DFT in our DFT code. Each adsorbed fragment and each step was calculated alone on a slab about 11 to 14 Å wide. Learned potentials proposed poses and paths, and rev-vdW-DF2 gave the structures and the adsorbates' harmonic vibrations. r²SCAN+rVV10, optB88-vdW and RPBE are single points on those. optB88-vdW is close kin to rev-vdW-DF2, so their agreement shows little. RPBE has no dispersion, and can leave a molecule unbound on those structures, which acts as a false barrier to its landing, so its kinetics means little for bulky precursors.", "network": "The steps were listed by rule: the loss of each ligand, the scissions of small fragments, chosen transfers of H and of ligands, and the ways to volatile products. A step outside that list may be faster. A metal complex or silane that any of our cycles doses is taken only in the pose in which it lands, even where a step makes it on the face. Some have a form that is lower by 0.2 to about 2 eV, so such a step can be far too slow. No step here joins C* to C2*, which can matter. ", "rates": "Harmonic transition-state theory, on the adsorbates' own modes less a saddle's lowest, with those under 50 cm⁻¹ raised to that, and ideal gases with their full entropy. There's no tunnelling, and equivalent paths count once. Diffusion and a molecule's landing in its adsorbed state are assumed to have no barrier. An atom joins or leaves a solid, with no barrier, as a bare adatom. On a flat face a lone one usually lies well above the solid, so the last ligand may leave more easily at a real step or island. A metal atom can also do so with one of the face's O, as at a kink, and in a further run with one halogen. Either can give etching, which may or may not be real. Where DFT's layers of a compound film's own elements, or of Al or Zn, gather into islands, atoms also pass straight between those and the solids, which can speed etching as well as growth, though a step's values are a lone adatom's. Other atoms first have to leave theirs.", "simulation": "Our own mean-field rate equations, with 15 sites a nm² and nothing fitted to measurements, ran from the clean face for up to 100 cycles. Residues can go on building up for thousands, so even a growth that isn't marked as still changing may later fall, or stop. By-products never return, one with a metal, Si or B but no C or H leaves no faster than its vapour pressure in that functional allows (where it isn't also a reactant, and the calculated solids and 100 Pa of O2 can make it up; RPBE's is often many powers of ten above the others', and can give false etching), and the face keeps its structure. In a cycle, residues stay on top and block the face, and a solid that their chemical potentials favour is only noted. The precursor was also run by itself, on the steps that all its cycles on this face share, and once more with its metal's carbides, nitrides, oxides and phosphides free to grow and one atomic layer of the film within reach. Any carbon of its own can also become graphite, with no barrier, in a third such run, and in no other. In those three its own O, and its N except on a nitride, are crowded as its other fragments are. No other solid has a surface of its own, so the model can miss the growth of an oxide that ends a real window. The cycles ended sooner only where they repeated exactly, or were very slow to integrate. Any others are marked as still changing if their deposit varied by over 5% plus 0.005 atoms a nm² in the last 30, unless they swing. A swing's mean can depend on the time steps. Bare foreign adatoms that are under 1e-20 a site name no solid, unless the face also holds islands of them, or bare carbon chains.", "crowding": "A fragment's binding weakens as in DFT's layers of it, or of one with the same two or more atoms other than H, and steeply beyond the densest, which a small cell can make too sharp for a large ligand. Any other, and NH3, is raised by the layer's spreading pressure times its van der Waals footprint, and if it's volatile by at most its binding. Any attraction in DFT's layers is left out, unless single atoms gather into islands. A gas with a calculated vapour pressure counts as volatile above 1e-4 Pa, a sharp switch that can itself start or stop the growth. Only this cycle's own layers lend their curves, so another cycle on this face may crowd the same fragment differently. A molecule that may lie on top of the layer takes almost no room, so one that evaporates slowly can pile up past a layer. A metal complex's saddle is raised as its reactants are, and any other by the mean of its two sides. There are no hydrogen bonds between unlike species, so NH3 and H2O are hindered too much. In 5678 of our rev-vdW-DF2 calculations of a fragment or a saddle in a layer of another, made after this rule was chosen, the mean rise was 0.52 eV, and 0.80 eV by this rule, whose mean error was 0.50 eV (77% of the rises' mean size). 40% of those layers were of O, CO, Cl or F, and 75% on pure metals. A full layer can jam, since a step's products need their whole size in it, which can give a false lack of growth. Growth can be very sensitive to those sizes: making one residue 7% smaller cut one cycle's a hundredfold, and giving fragments that differ only in H their own sizes, in place of one, moved some onsets by over 200 K, in several functionals alike. The model also assumes that H crowds only H, that bare metal atoms crowd only each other, that a co-reactant's own O, N, halogen, Si, B, Al or Zn species crowd only each other (but for O beside a halide or oxide precursor), and that all the rest crowd each other. In DFT's layers those groups do crowd each other. The assumption stands in for a real layer's defects and for reactions on top of it, so the groups' amounts can add up to more than a real face holds. One further run has a single group."}, "checks_against_measurements": ["This model missed our pass mark against published processes (70% of each outcome right, and temperatures within 50 K, better than guessing their median and 75% in order). So did an earlier version, whose cases guided its changes. It ran at its own doses, on flat faces, and is fitted to no case, but wasn't built blind to any. Growth counted, self-limited or not, at any temperature that the paper tried, unless one foreign solid stayed favoured. The figures are rev-vdW-DF2's. Its new cases are too few for a pass. Of 6 processes that grew the metal, it grew it in 3, but all of those are just old cases with one more dose. In 6 that grew an oxide or a nitride, it grew no metal, but nothing else either. For 7 precursors, its temperatures of decomposition were a mean 219 K from the published ones (42% of the absolute temperature; +162 K with its sign), or 120 K (23%; +40 K) if their carbon can become graphite, against 85 K for guessing their median. Many of the published ones are only upper bounds, and one is disputed. On the old cases, which are no test of the changes, it grew the metal in 19 of the 24 that did (RPBE in 4, and rev-vdW-DF2 in 2 if every adsorbate crowds every other), and wrongly in 3 of the 11 that didn't. It was off by 78 K (16%; +58 K) in 18 lowest reported temperatures of growth, against 47 K for guessing, and by 267 K (50%; +255 K) in 8 of decomposition, or 126 K (24%; +37 K) with graphite, against 86 K. Temperatures outside 50 to 650 °C count as those ends, and without graphite 9 of the 15 precursors didn't decompose below 650 °C. Most of the processes that grew the metal burn the ligands of Ru, Rh or Ir, and none confirms the model's growth from a chloride, or of a silicide or an aluminide.", "Against the tabulated enthalpies of 26 whole reactions of 12 precursors (halides, carbonyls and RuO₄), for each molecule of precursor, the mean absolute error was 1.57 eV (47% of the mean size) in rev-vdW-DF2, 1.59 (47%) in r²SCAN+rVV10, 1.94 (57%) in optB88-vdW and 1.76 (52%) in RPBE. Every one was too far uphill in every method, so the methods' spread doesn't show this error. VASP repeated three of them in all but RPBE, and was a further 0.05 to 0.36 eV uphill (2% to 13% of the error). In rev-vdW-DF2, 93 differences between them of over 0.3 eV (5.1 on average) were 15% off, and 95% had the right sign. So rev-vdW-DF2 missed our pass mark (0.5 eV and 15%). For 3 that burn two precursors' ligands, the mean absolute error was 5.53 eV (8.9% of the mean size) in rev-vdW-DF2, 4.46 (7.1%) in r²SCAN+rVV10, 5.67 (9.1%) in optB88-vdW and 4.88 (7.8%) in RPBE. So rev-vdW-DF2 missed our pass mark (the same).", "Against 15 barriers of small molecules on Ru, Rh, Ir and NiAl, derived from measurements (three are those of functionals that match molecular beams, one of them RPBE), the mean absolute error was 0.41 eV (46% of the mean size) in rev-vdW-DF2, 0.50 (55%) in r²SCAN+rVV10, 0.35 (39%) in optB88-vdW and 0.16 (18%) in RPBE. On average rev-vdW-DF2 put the 7 from the gas 0.56 eV (77%) too low, the 5 splittings on the surface 0.29 eV (31%) too low and the 3 recombinations 0.28 eV (22%) too high. In rev-vdW-DF2, 29 differences between them of over 0.2 eV (0.87 on average) were 58% off, and 86% had the right sign. So rev-vdW-DF2 missed our pass mark (0.2 eV and 25%, with differences under 50% off and 85% right in sign). RPBE met it. Trends between faces are barely tested. No measured case had a halogen, a precursor or a large ligand, or was on Mo or a silicide.", "Against 9 binding energies of H, O and small molecules on Ru, Rh and Ir, derived from measurements, the mean absolute error was 0.33 eV (29% of the mean size) in rev-vdW-DF2, 0.49 (43%) in r²SCAN+rVV10, 0.33 (29%) in optB88-vdW and 0.29 (25%) in RPBE. In rev-vdW-DF2, all of them were too strong. RPBE's error is mostly that of NH₃ and two alkanes, which it binds too weakly or not at all. In rev-vdW-DF2, 7 differences between them of over 0.2 eV (0.61 on average) were 25% off, and 100% had the right sign. So rev-vdW-DF2 missed our pass mark (0.2 eV and 25%, with differences under 50% off and 85% right in sign). Trends between faces are barely tested. No measured case had a halogen, a precursor or a large ligand, or was on Mo or a compound."], "this_network": {"fragments": 46, "steps": {"with a saddle": 80, "with no saddle on their lowest proposed path": 3, "with an estimated top": 2, "dropped, since a fragment of theirs falls apart by itself": 1}, "layers": 10}, "how_steps_are_given": "Each functional's list is the reaction energy and the barrier (electronic, in eV), and log10 of the rate constant per second at 200, 300 and 400 °C. All are for the bare face, and count from reactants that lie apart, so crowding changes them. A rate is the constant times each reactant's coverage, and a landing's is for one site at its dose's pressure. The bonds and the prefactor are rev-vdW-DF2's, and the prefactor goes with the electronic barrier at 300 °C. The lists of fastest steps rank only scissions, chosen transfers and desorption, and not additions or most other reverse steps, which may be faster.", "cycle": {"simulation": "rev-vdW-DF2's at 75 °C", "outcome": "self-limited growth", "its last cycle's balance for each Ru atom, to two figures, without traces but with side reactions, which an endless supply of gas can make huge": "0.33 Ru3(CO)12(g) + 4.8e+06 O3(g) → Ru(s) + 4 CO2(g) + 0.051 CO(g) + 7.1e+06 O2(g)", "route": "One closed route along that cycle's net flows, for one unit of Ru. Others run beside it, so its net reaction needn't be the balance. On balance this route takes up no H2.", "net": {"reaction": "1/3 Ru3(CO)12(g) + 4 O3(g) → Ru(s) + 4 CO2(g) + 4 O2(g)", "electronic energy, and free energy at 200, 300 and 400 °C with each gas at 1 bar, in eV": {"rev-vdW-DF2": [-14.83, -16.98, -17.44, -17.89], "r²SCAN+rVV10": [-16.7, -18.85, -19.32, -19.77], "optB88-vdW": [-14.86, -17.01, -17.47, -17.92], "RPBE": [-15.42, -17.57, -18.03, -18.48]}, "agreement": "The functionals agree on the sign at 300 °C, where they differ by up to 1.88 eV, or 10% of its mean size.", "by_other_methods": {"about": "Enthalpy at 298 K, partly from measurement. The gases and the solid's free atoms are in each method, in Gaussians, with rev-vdW-DF2's vibrations. The atoms condense by their elements' measured enthalpies of sublimation (CRC Handbook, 2000), and a compound forms from its elements in rev-vdW-DF2. It has no spin–orbit coupling, whose lowering of a heavy atom would put deposition further downhill. No rate or simulation uses it. Against the tabulated enthalpies of 12 reductions of gaseous halides and oxides by H₂, the mean absolute error was 0.46 eV (20% of the mean size) in ωB97M-V, 0.55 (23%) in ωB97M(2) and 0.35 (15%) in CCSD(T). So ωB97M-V missed our pass mark (0.5 eV and 15%). On the 26 reactions by which the slabs' methods were checked, the mean absolute error was 0.72 eV (21% of the mean size) in ωB97M-V, 0.85 (25%) in ωB97M(2) and 0.32 (9.4%) in CCSD(T). On the 3 that burn ligands, the mean absolute error was 1.68 eV (2.7% of the mean size) in ωB97M-V, 1.68 (2.7%) in ωB97M(2) and 0.32 (2.1%) in CCSD(T) (on the 1 that gave a value). No scored case had Rh or Ir.", "enthalpy_at_25_°C_eV": {"ωB97M-V": -17.74, "ωB97M(2)": -16.55}}}, "doses": [{"dose": "Ru3(CO)12", "sum": "1/3 Ru3(CO)12(g) → Ru(s) + 4 CO*", "steps": [{"step": "Ru3(CO)12(g) → 3 Ru(CO)4*", "times": "1/3", "rev-vdW-DF2": [-8.9, 0.0, 3.5, 3.4, 1.7], "r²SCAN+rVV10": [-10.4, 0.0, 3.5, 3.5, 3.3], "optB88-vdW": [-8.04, 0.0, 3.5, 3.4, 1.8], "RPBE": [-4.17, 0.0, -3.2, -6.9, -9.4]}, {"step": "Ru(CO)4* → Ru(CO)3* + CO*", "rev-vdW-DF2": [-0.49, 0.24, 11.0, 11.5, 11.9], "r²SCAN+rVV10": [-0.46, 0.36, 9.8, 10.5, 11.0], "optB88-vdW": [-0.59, 0.1, 12.5, 12.8, 12.9], "RPBE": [-0.72, 0.0, 13.0, 13.1, 13.1], "bonds_at_the_saddle": "Ru–O 2.75 Å", "log10_prefactor": 13.6}, {"step": "Ru(CO)3* → Ru(CO)2* + CO*", "note": "Its top isn't a converged saddle, but is held where a learned potential's was.", "rev-vdW-DF2": [-0.11, 0.21, 11.0, 11.3, 11.6], "r²SCAN+rVV10": [-0.18, 0.24, 10.7, 11.1, 11.4], "optB88-vdW": [-0.08, 0.23, 10.8, 11.2, 11.5], "RPBE": [-0.05, 0.26, 10.4, 10.9, 11.2], "log10_prefactor": 13.2}, {"step": "Ru(CO)2* → Ru(CO)* + CO*", "rev-vdW-DF2": [0.18, 0.41, 9.1, 9.9, 10.5], "r²SCAN+rVV10": [0.25, 0.51, 8.0, 9.0, 9.7], "optB88-vdW": [0.07, 0.33, 10.0, 10.6, 11.1], "RPBE": [-0.23, 0.13, 12.1, 12.4, 12.6], "bonds_at_the_saddle": "Ru–O 3.27 Å", "log10_prefactor": 13.5}, {"step": "Ru(CO)* → Ru* + CO*", "rev-vdW-DF2": [-0.19, 0.27, 10.0, 10.5, 10.9], "r²SCAN+rVV10": [-0.21, 0.27, 9.9, 10.5, 10.8], "optB88-vdW": [-0.22, 0.26, 10.1, 10.5, 10.9], "RPBE": [-0.22, 0.31, 9.6, 10.2, 10.6], "bonds_at_the_saddle": "Ru–C 2.84 Å", "log10_prefactor": 12.9}, {"step": "Ru* → Ru(s)", "reaction_energy_eV": {"rev-vdW-DF2": -1.34, "r²SCAN+rVV10": -1.37, "optB88-vdW": -1.26, "RPBE": -1.24}}]}, {"dose": "O3", "sum": "4 O3(g) + 4 CO* → 4 CO2(g) + 4 O2(g)", "steps": [{"step": "O3(g) → O2* + O*", "times": "4", "note": "No minimum was found for O3*, whose pieces stand for it.", "rev-vdW-DF2": [-5.37, 0.0, 5.1, 5.0, 5.0], "r²SCAN+rVV10": [-5.83, 0.0, 5.1, 5.0, 5.0], "optB88-vdW": [-5.46, 0.0, 5.1, 5.0, 5.0], "RPBE": [-4.38, 0.0, 5.1, 5.0, 5.0]}, {"step": "CO* + O* → CO2*", "times": "4", "rev-vdW-DF2": [1.39, 1.67, -4.9, -1.8, 0.4], "r²SCAN+rVV10": [1.45, 1.85, -6.7, -3.3, -0.9], "optB88-vdW": [1.46, 1.68, -5.0, -1.9, 0.3], "RPBE": [1.5, 1.68, -4.9, -1.8, 0.3], "bonds_at_the_saddle": "O–C 1.69 Å", "log10_prefactor": 12.9}, {"step": "CO2* → CO2(g)", "times": "4", "rev-vdW-DF2": [0.5, 0.5, 10.9, 11.8, 12.4], "r²SCAN+rVV10": [0.74, 0.74, 8.3, 9.7, 10.6], "optB88-vdW": [0.45, 0.45, 11.4, 12.2, 12.8], "RPBE": [-0.37, 0.0, 13.0, 13.1, 13.1], "log10_prefactor": 16.2}, {"step": "O2* → O2(g)", "times": "4", "rev-vdW-DF2": [1.0, 1.0, 5.8, 7.5, 8.7], "r²SCAN+rVV10": [0.82, 0.82, 7.7, 9.1, 10.1], "optB88-vdW": [1.02, 1.02, 5.5, 7.3, 8.5], "RPBE": [0.36, 0.36, 12.6, 13.1, 13.1], "log10_prefactor": 16.3}]}]}, "competing_reactions": {"fastest_steps_of_each_reactant_and_ligand": {"Ru(CO)4*": [{"step": "Ru(CO)4* → Ru(CO)3* + CO*", "values": "as above"}, {"step": "Ru(CO)4* + O* → Ru(CO)3* + CO2*", "note": "Its top isn't a converged saddle, but is held where a learned potential's was.", "rev-vdW-DF2": [0.9, 1.75, -4.8, -1.5, 0.8], "r²SCAN+rVV10": [0.99, 1.88, -6.2, -2.7, -0.2], "optB88-vdW": [0.87, 1.7, -4.2, -1.1, 1.1], "RPBE": [0.77, 1.67, -4.0, -0.9, 1.3], "log10_prefactor": 13.8}, {"step": "Ru(CO)4* → Ru(CO)4(g)", "rev-vdW-DF2": [4.19, 4.19, -25.0, -17.3, -11.9], "r²SCAN+rVV10": [4.85, 4.85, -32.2, -23.2, -16.9], "optB88-vdW": [3.91, 3.91, -22.1, -14.8, -9.8], "RPBE": [2.11, 2.11, -3.0, 1.0, 3.7], "log10_prefactor": 19.5}], "H2*": [{"step": "H2* → 2 H*", "rev-vdW-DF2": [-0.71, 0.04, 13.0, 13.1, 13.1], "r²SCAN+rVV10": [-0.77, 0.02, 13.0, 13.1, 13.1], "optB88-vdW": [-0.67, 0.05, 13.0, 13.1, 13.1], "RPBE": [-0.66, 0.04, 13.0, 13.1, 13.1], "bonds_at_the_saddle": "H–H 1.18 Å", "log10_prefactor": 13.4}, {"step": "H2* → H2(g)", "rev-vdW-DF2": [0.52, 0.52, 9.1, 9.9, 10.5], "r²SCAN+rVV10": [0.69, 0.69, 7.3, 8.5, 9.3], "optB88-vdW": [0.44, 0.44, 9.9, 10.6, 11.1], "RPBE": [0.28, 0.28, 11.6, 12.0, 12.3], "log10_prefactor": 14.5}], "CO*": [{"step": "CO* → CO(g)", "rev-vdW-DF2": [2.03, 2.03, -5.3, -1.7, 0.8], "r²SCAN+rVV10": [2.22, 2.22, -7.3, -3.4, -0.6], "optB88-vdW": [1.99, 1.99, -4.8, -1.3, 1.1], "RPBE": [1.65, 1.65, -1.2, 1.7, 3.7], "log10_prefactor": 16.2}, {"step": "CO* → C* + O*", "rev-vdW-DF2": [-0.25, 2.03, -8.7, -5.1, -2.5], "r²SCAN+rVV10": [-0.44, 2.07, -9.1, -5.4, -2.8], "optB88-vdW": [-0.18, 2.13, -9.8, -5.9, -3.2], "RPBE": [0.21, 2.42, -12.9, -8.5, -5.4], "bonds_at_the_saddle": "C–O 1.77 Å", "log10_prefactor": 12.8}]}, "the_precursor_alone": {"about": "One dose and purge of the precursor on the clean face at 400 °C, in rev-vdW-DF2's simulation.", "gases_given_off_less_taken_up_per_nm2": {"CO(g)": 560000, "Ru(CO)4(g)": -140000, "Ru3(CO)12(g)": -1600}, "left_on_each_nm2": {}, "one_of_its_routes": "Ru(CO)4(g) → Ru(s) + 4 CO(g)", "steps": [{"step": "Ru(CO)4(g) → Ru(CO)4*", "rev-vdW-DF2": [-4.19, 0.0, 0.7, 2.8, 3.7], "r²SCAN+rVV10": [-4.85, 0.0, -1.1, 1.3, 2.9], "optB88-vdW": [-3.91, 0.0, 0.6, 2.7, 3.7], "RPBE": [-2.11, 0.0, 3.7, 3.7, 3.7]}, {"step": "Ru(CO)4* → Ru(CO)3* + CO*", "values": "as above"}, {"step": "Ru(CO)3* → Ru(CO)2* + CO*", "values": "as above"}, {"step": "Ru(CO)2* → Ru(CO)* + CO*", "values": "as above"}, {"step": "Ru(CO)* → Ru* + CO*", "values": "as above"}, {"step": "CO* → CO(g)", "times": "4", "values": "as above"}, {"step": "Ru* → Ru(s)", "values": "as above"}]}, "by_thermodynamics": {"about": "Each reactant's most favourable overall reaction by itself or with the film, whatever its rate, among the calculated solids and this network's gases, by rev-vdW-DF2's free energy at 300 °C.", "Ru3(CO)12": {"reaction": "Ru3(CO)12(g) → 3 Ru(s) + 6 C(s) + 6 CO2(g)", "electronic energy, and free energy at 200, 300 and 400 °C with each gas at 1 bar, in eV": {"rev-vdW-DF2": [-5.62, -7.98, -8.47, -8.93], "r²SCAN+rVV10": [-5.62, -7.99, -8.47, -8.94], "optB88-vdW": [-5.04, -7.4, -7.89, -8.35], "RPBE": [-4.58, -6.95, -7.43, -7.9]}, "agreement": "The functionals agree on the sign at 300 °C, where they differ by up to 1.04 eV, or 13% of its mean size."}, "O3": {"reaction": "3/2 Ru(s) + O3(g) → 3/2 RuO2(s)", "electronic energy, and free energy at 200, 300 and 400 °C with each gas at 1 bar, in eV": {"rev-vdW-DF2": [-6.59, -5.51, -5.3, -5.09], "r²SCAN+rVV10": [-7.4, -6.32, -6.11, -5.9], "optB88-vdW": [-7.05, -5.96, -5.75, -5.54], "RPBE": [-5.23, -4.15, -3.94, -3.73]}, "agreement": "The functionals agree on the sign at 300 °C, where they differ by up to 2.17 eV, or 41% of its mean size."}, "H2": "none"}, "decomposition_in_the_gas": {"method": "Single points in Gaussian bases in our DFT code, on PBE0-D3(BJ) structures, for the single steps that a search with the learned potential OrbMol-v2 found likeliest. Saddles have transition-state theory's rates, and bonds that break without one a ceiling, from rejoining at every collision. The rates are for 10 Pa of the vapour in 100 Pa of N2, and are forward ones alone, so less is lost where the products rejoin. Surfaces, chains and routes of several steps aren't counted, and can be far faster. Against 5 measured rates of silanes' and aluminium alkyls' eliminations at high pressure, the rates were off by a mean factor of 18.1 in ωB97M-V, 19.8 in PBE0-D3(BJ) and 86.0 in r²SCAN-D4. As free-energy barriers, in ωB97M-V, 8 differences between them of over 0.2 eV (0.68 on average) were 29% off, and 100% had the right sign. So ωB97M-V missed our pass mark (tenfold, with differences under 50% off and 85% right in sign). No transition metal's rate was checked, nor the slowing at low pressure. These rates aren't in the simulation.", "Ru3(CO)12": {"fastest_at_400_°C": "Ru(CO)4 → Ru(CO)3 + CO", "log10 of a ceiling on the calculated channels' forward rate per second at 200, 300 and 400 °C": {"ωB97M-V": [-1.8, 1.8, 3.9], "PBE0-D3(BJ)": [0.5, 3.7, 4.4], "r²SCAN-D4": [1.1, 4.1, 5.3], "ωB97M(2)": [-1.0, 2.4, 4.8]}, "notes_on_the_results": {"doubts": ["The splitting of Ru3(CO)12 isn't counted as decomposition. In ωB97M-V, under 0.1% of the formula units in 10 Pa are single Ru(CO)4 at 100 °C, and 94.7% at 400 °C. The total lacks their reactions with each other, and the oligomers' own channels, but for a neutral ligand's loss."]}}, "O3": {"fastest_at_400_°C": "O3 → O2 + O", "log10 of a ceiling on the calculated channels' forward rate per second at 200, 300 and 400 °C": {"ωB97M-V": [0.5, 1.8, 2.7], "PBE0-D3(BJ)": [0.5, 1.8, 2.7], "r²SCAN-D4": [-1.4, 0.2, 1.4], "ωB97M(2)": [0.3, 1.6, 2.5], "CCSD(T)": [-1.6, 0.1, 1.3]}}, "H2": {"fastest_at_400_°C": "H2 → 2 H", "log10 of a ceiling on the calculated channels' forward rate per second at 200, 300 and 400 °C": {"ωB97M-V": [-39.8, -31.6, -25.8], "PBE0-D3(BJ)": [-38.0, -30.1, -24.5], "r²SCAN-D4": [-39.4, -31.3, -25.6], "ωB97M(2)": [-39.8, -31.6, -25.8], "CCSD(T)": [-40.2, -31.9, -26.1]}}}}, "simulated_growth": {"about": "Simulated every 25 °C. Growth is the metal's atoms a nm² in the last cycle, and counts from 0.15. It's unlimited, as in chemical vapour deposition, if it's over 30 or if a dose of the precursor by itself still deposits over a quarter as much after 200 to 1,900 s of it, on the shared steps, which lack any traps or routes that this cycle's add. That deposit may then still be changing, by tenfold or more. What one reactant deposits otherwise is named at about that share, and etching is a net loss of the metal. Such rates assume an endless supply of gas. Self-limited growth needn't be saturated, since the cycle may clear the residues that stop a reactant by itself. A window is where growth is self-limited, the metal's share of the deposit is within 9 at.% of the film's, the precursor doesn't go on depositing with its residues, and no foreign solid is named. One is named only if it's favoured at the end of every dose (in unlimited growth, of the precursor's), among the elements and the incomplete set of compounds, nearly all binary, that were calculated. The face also has to hold over one atom a nm² of each of its foreign elements, even if only in whole ligands, so a solid may be favoured within a window too. Of several, the one that gains most for each of its atoms is named, though another may be more stable. All four functionals put every checked deposition from a halide, a carbonyl or RuO4 too far uphill, by about half of its enthalpy's mean size, so a lack of growth, or etching, may be false even where they agree.", "doubt": "The precursor's carbon has no sink in the model's main runs, so any that stays shuts the face, and limits the growth by assumption. A lack of deposition by the precursor alone, or a window's upper end, is therefore no sign that it's stable. In the other limit, if its carbon can also become graphite with no barrier, which may be too easy, the precursor alone first goes on depositing at 100 °C in rev-vdW-DF2. Only bare C atoms and chains become graphite, so any other fragments can jam the face, and delay that by over 100 K. Whether rev-vdW-DF2 has a window rests on which adsorbates are assumed to crowd each other.", "rev-vdW-DF2": {"outcomes": {"50 to 75 °C": "self-limited growth", "100 to 375 °C": "unlimited growth", "400 to 650 °C": "unlimited growth, with solid C favoured"}, "°C": [100, 150, 200, 250, 300, 350, 400], "Ru in a cycle": [5.0, 42, 1200, 18000, 160000, 190000, 140000], "Ru from the precursor alone, with no sink for its carbon": [1.7, 39, 1200, 18000, 160000, 190000, 140000], "Ru from the precursor alone, if its residues can form solids, and its carbon graphite, with no barrier": [1.7, 39, 1200, 18000, 160000, 190000, 140000], "C left in broken ligands by its first dose": [0, 0, 0, 0, 0, 0, 0]}, "r²SCAN+rVV10": {"outcomes": {"50 to 75 °C": "self-limited growth, with solid RuO2 favoured", "100 to 125 °C": "self-limited growth", "150 to 425 °C": "unlimited growth", "450 to 650 °C": "unlimited growth, with solid C favoured"}, "°C": [100, 150, 200, 250, 300, 350, 400], "Ru in a cycle": [4.0, 6.6, 88, 1800, 22000, 170000, 220000], "Ru from the precursor alone, with no sink for its carbon": [0.059, 4.5, 86, 1800, 22000, 170000, 220000], "Ru from the precursor alone, if its residues can form solids, and its carbon graphite, with no barrier": [0.059, 4.5, 86, 1800, 22000, 170000, 220000], "C left in broken ligands by its first dose": [0, 0, 0, 0, 0, 0, 0.009]}, "optB88-vdW": {"outcomes": {"50 °C": "self-limited growth, with solid RuO2 favoured", "75 °C": "self-limited growth", "100 to 375 °C": "unlimited growth", "400 to 650 °C": "unlimited growth, with solid C favoured"}, "°C": [100, 150, 200, 250, 300, 350, 400], "Ru in a cycle": [6.5, 130, 3200, 42000, 250000, 200000, 140000], "Ru from the precursor alone, with no sink for its carbon": [2.2, 130, 3200, 42000, 250000, 200000, 140000], "Ru from the precursor alone, if its residues can form solids, and its carbon graphite, with no barrier": [2.2, 130, 3200, 42000, 250000, 200000, 140000], "C left in broken ligands by its first dose": [0, 0, 0, 0, 0, 0, 0]}, "RPBE": {"outcomes": {"50 to 650 °C": "unlimited growth"}, "°C": [100, 150, 200, 250, 300, 350, 400], "Ru in a cycle": [1200, 21000, 140000, 160000, 150000, 140000, 140000], "Ru from the precursor alone, with no sink for its carbon": [1200, 21000, 140000, 160000, 150000, 140000, 140000], "Ru from the precursor alone, if its residues can form solids, and its carbon graphite, with no barrier": [1200, 21000, 140000, 160000, 150000, 140000, 140000], "C left in broken ligands by its first dose": [0, 0, 0, 0, 0, 0, 0]}, "rev-vdW-DF2, if every adsorbate crowds every other": {"50 to 350 °C": "no growth of Ru, with solid RuO2 favoured", "375 to 450 °C": "unlimited growth", "475 to 650 °C": "unlimited growth, with solid C favoured"}}, "one_simulated_cycle": {"about": "Cycle 3 of rev-vdW-DF2's simulation at 75 °C, on each nm². Only the largest amounts are given.", "doses": [{"dose": "Ru3(CO)12", "gases_given_off_less_taken_up": {"CO2(g)": 4.8, "Ru3(CO)12(g)": -1.4, "H2(g)": 0.68, "CO(g)": 0.22}, "left_after_its_purge": {"O*": 11, "CO*": 5.9, "H*": 4.0, "Ru(CO)4*": 1.5}}, {"dose": "O3", "gases_given_off_less_taken_up": {"O2(g)": 31000000, "O3(g)": -20000000, "CO2(g)": 12, "H2(g)": 0.052}, "left_after_its_purge": {"O*": 16, "H*": 3.9}}, {"dose": "H2", "gases_given_off_less_taken_up": {"H2(g)": -0.74, "H2O(g)": 0.014}, "left_after_its_purge": {"O*": 16, "H*": 5.3}}]}, "simulated_window_up_to_400_°C": {"rev-vdW-DF2": "50 to 75 °C", "r²SCAN+rVV10": "100 to 125 °C", "optB88-vdW": "75 °C", "RPBE": "none", "agreement": "The functionals disagree on whether there is one.", "rev-vdW-DF2, if every adsorbate crowds every other": "none", "what the precursor's own deposition leaves of each window if its carbon can also become graphite with no barrier": {"rev-vdW-DF2": "50 to 75 °C", "r²SCAN+rVV10": "100 to 125 °C", "optB88-vdW": "75 °C"}, "solids_within_a_cycle": "At 75 °C rev-vdW-DF2 favours solid RuO2 after O3, by 0.95 eV an atom; and RuO2 after H2, by 0.69 eV an atom. The model keeps such atoms on top, for another dose to remove, so a real film may be less pure, or that solid.", "self-limited growth, without the window's other conditions": {"rev-vdW-DF2": "50 to 75 °C", "r²SCAN+rVV10": "50 to 125 °C", "optB88-vdW": "50 to 75 °C", "RPBE": "none"}}}